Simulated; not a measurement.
{"formula": "MoP", "space_group": "P-6m2", "property": "dilute substitutional solute", "of": {"solute": "Cu"}, "method": {"name": "r²SCAN supercell, relaxed in a fixed cell and corrected for its strain", "program": "dft", "known_error": "In pure non-magnetic metals, plain r²SCAN missed 22 measured heats of solution by 0.13 eV on average and up to 0.5, 32 changes of volume by 0.6 Å³ and up to 3.8, with transition metals' the worst, and 18 bindings with a vacancy by 0.07 eV and up to 0.2, and all three heats at saturation were 0.3 to 0.7 eV too high; no compound was checked."}, "notes": ["One atom of Cu took the place of one of P or Mo in a supercell of 54 atoms that repeats every 9.5 Å, and the atoms were relaxed in the fixed cell. Each of two unlike sites was calculated.", "No site between the atoms was calculated. Each relaxation kept its starting symmetry, so a lower form with less would have been missed. Zero-point motion and the entropy of vibrations are left out."], "values": {"replaces": "P", "heat_of_solution_from_its_element_eV": 1.31, "chemical_potential_of_the_replaced_atom_for_that_heat_from_its_element_eV": -1.42, "heat_of_solution_at_saturation_eV": 1.31, "change_of_volume_Å3_per_solute_atom": 0.6, "strongest_binding_with_a_neighbouring_vacancy_that_is_not_rare_at_that_chemical_potential_eV": -0.24, "that_vacancy_is_of": "P"}, "structure": {"cell": {"a": 3.235, "c": 3.182}, "sites": [["Mo", "1a", 0, 0, 0], ["P", "1d", "1/3", "2/3", 0.5]], "relaxed_in": "r²SCAN", "starting_structure": "a measured one from the Crystallography Open Database"}, "ground_state": {"method": "r²SCAN", "program": "dft", "energy_above_hull_meV_per_atom": 0, "magnetic_order": "none"}, "notes_on_the_results": {"notes": ["Its heat of solution on P is 1.31 eV, counted from fcc Cu (space group Fm-3m). That is for the growth of the host that favours the solute most, with a chemical potential, counted from the element at 0 K, of −1.42 eV for P, in equilibrium with elemental Mo. It would be 1.40 eV on Mo, in the growth that favours each. So those differences aren't site preferences. In a growth in which the host is poorest in P, the Cu prefers the site of P to that of Mo by 1.25 eV. In a growth in which the host is poorest in Mo, the Cu prefers the site of Mo to that of P by 1.07 eV. None of the compounds of Cu that were calculated would form first in that growth, so the heat at saturation is the same. The higher that is, the less dissolves.", "Relaxing moves the nearest atoms: 6 Mo by 0.06 Å outwards on average. By the cell's stress and the host's bulk modulus, each atom of Cu would swell the crystal by 0.6 Å³, or 4% of a mean atom's volume. The Cu has next to no moment.", "Its binding energy with a vacancy of P at 3.23 Å is −0.24 eV, so they repel. There the Cu, which is on P, moves 0.07 Å towards the empty site. With other neighbours it is 0.57 eV for Mo at 2.45 Å and −1.09 eV for P at 3.18 Å. Each is counted from the solute and the vacancy in cells of their own, with every cell corrected for its strain. With the vacancy of Mo at 2.45 Å, the Cu has gone 38% of the way to that site, and the pair might part more easily by leaving it there. A lone vacancy takes 1.75 eV on P and 2.44 eV on Mo, in the growth for which the heat of solution is given. A kind that takes over 0.3 eV more than the cheapest is rare, and its binding doesn't count."]}, "run_times": {"this_property": ["Choice of a supercell: 3 s on 16 vCPUs (AMD EPYC).", "r²SCAN single point, 3 runs (2 atoms, 18×18×18 k-mesh): 6 to 9 s each on 4 vCPUs (AMD EPYC), summing to 21 s.", "r²SCAN single point, 17 runs: from 34 s (54 atoms, 3×3×3 k-mesh, spin-polarised) to 3.1 min (53 atoms, 6×6×6 k-mesh) on 16 vCPUs (AMD EPYC), summing to 22 min.", "r²SCAN relaxation in a fixed cell, 14 runs (3×3×3 k-mesh): from 19 s (54 atoms, 4 steps) to 85 s (53 atoms, 9 steps) on 16 vCPUs (AMD EPYC), summing to 8.6 min.", "Together these used 8.1 vCPU-hours.", "Its runs, timed or not, include those on the perfect crystal, but not any shared ones behind its elements' energies and its competing phases."]}}